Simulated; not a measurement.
{"formula": "RhBi4", "space_group": "Ia-3d", "property": "relaxed structure and formation energy", "method": {"name": "r²SCAN+rVV10", "program": "dft"}, "notes": ["A learned potential took the relaxation's first steps, and DFT finished it. No distortion of lower symmetry was looked for, except any that an order of spins or orbitals brings, so the crystal may be unstable against one.", "The hull is built from a list of measured and predicted phases of these elements, in the same method. Most of those were relaxed by a learned potential and then loosely by DFT, which in a few left the potential's cell as it was.", "In our tests the cohesive energies of 22 transition metals missed by 0.4 eV per atom on average, and a compound carries its elements' errors in proportion.", "Without spin–orbit coupling, which lowers free atoms of Tl, Pb, Bi and Po, the cohesive energy is too high.", "The states at the Fermi level are averaged over about 0.1 eV.", "The formation energy is relative to fcc Rh and rhombohedral Bi.", "Our list of phases has no other structure of this formula, so none was compared."], "structure": {"cell": {"a": 15.014}, "sites": [["Rh", "24c", 0.125, 0, 0.25], ["Bi", "96h", 0.0237, 0.0634, 0.6523]], "relaxed_in": "r²SCAN+rVV10", "before_relaxation": {"source": "a calculated one from the Materials Project", "space_group": "Ia-3d", "cell": {"a": 15.149}, "sites": [["Rh", "24c", 0.125, 0, 0.25], ["Bi", "96h", 0.0225, 0.0639, 0.6523]]}}, "values": {"formation_energy_eV_per_atom": -0.135, "energy_above_hull_meV_per_atom": 5, "cohesive_energy_eV_per_atom": 3.34, "band_gap_eV": 0.0, "states_at_fermi_level_per_eV_per_atom": 0.27, "unenhanced_sommerfeld_coefficient_mJ_per_K2_per_mol_of_atoms": 0.64, "density_g_per_cm3": 11.05, "volume_Å3_per_atom": 28.2, "magnetic_order": "none", "formation_energy_with_spin_orbit_eV_per_atom": -0.094, "band_gap_with_spin_orbit_eV": 0.0, "states_at_fermi_level_with_spin_orbit_per_eV_per_atom": 0.25, "dimensions_of_bonding": 3, "is_polar": false, "nearest_neighbours_Å": {"Rh–Bi": 2.84}, "neighbours": {"Rh": "8 Bi (4 at 2.84 and 4 at 2.85 Å)", "Bi": "2 Rh at 2.84 and 2.85 Å (108° apart) and 3 Bi (1 at 3.17 and 2 at 3.23 Å)"}, "lowest_mixture_of_other_formulas": [{"formula": "RhBi2", "space_group": "P2_1/c", "share_of_atoms": 0.6, "formation_energy_eV_per_atom": -0.232, "structure_is_from": "the Materials Project"}, {"formula": "Bi", "share_of_atoms": 0.4}], "energy_above_that_mixture_meV_per_atom": 5}, "measured": ["Measured on Bi4Rh (hexagonal): band gap 0 eV (a metal, no gap).", "Measured: density 11 g/cm³ (α, X-ray).", "Measured: density 11.24 g/cm³ (α, pycnometric)."], "notes_on_the_results": {"notes": ["The values with spin–orbit coupling rest on a further run, with no atom moved. All the others leave it out. In our tests on four compounds of Pb, formation energies lay 0.12 eV per atom below measured enthalpies on average without the coupling, and 0.03 below with it. The coupling's change in the states at the Fermi level is only rough, above all near a band's edge, since its tetrahedra aren't corrected for the bands' curvature.", "The relaxed crystal is itself among the listed phases, one from the Materials Project, and the Materials Project or the COD lists a sample in its space group.", "No lower state came from starting with parallel or opposed spins."], "on_the_method": {"known_error": "On compounds with a large volume per atom in our tests, it missed measured formation enthalpies by 0.06 eV per atom and volumes by 1.7% on average. Its competing phases and elements may have used any of our builds. Put on one zero, their energies agreed within 0.13 meV per atom in nine of ten, but about one magnetic run in fifty ended in another state."}}, "run_times": {"relaxation_and_ground_state": ["The learned potential PET-MAD, first guess at the structure, which DFT may not use (60 atoms): 11 s on 4 vCPUs (AMD EPYC).", "r²SCAN+rVV10 single point, 8 runs (60 atoms): from 42 s (3×3×3 k-mesh, light settings) to 3.6 min (3×3×3 k-mesh, spin-polarised, light settings) on 4 vCPUs, summing to 12 min.", "r²SCAN+rVV10 single point (60 atoms, 3×3×3 k-mesh, spin-polarised, light settings): 71 s on 16 vCPUs (AMD EPYC).", "r²SCAN+rVV10 single point, 2 runs (spin-polarised, light settings): 6 s (60 atoms, 3×3×3 k-mesh) and 11 s (120 atoms, 16 k-points) on one H100 GPU.", "r²SCAN+rVV10 relaxation (60 atoms, 3×3×3 k-mesh, 5 steps): 21 s on 16 vCPUs (AMD EPYC).", "r²SCAN+rVV10 single point with band energies (60 atoms, 3×3×3 k-mesh, bands at 22 k-points): 4 s on one H100 GPU.", "r²SCAN+rVV10 single point with band energies (60 atoms, 3×3×3 k-mesh, bands at 22 k-points): 46 s on 16 vCPUs (AMD EPYC).", "r²SCAN+rVV10 single point with density of states (60 atoms, 3×3×3 k-mesh, 6×6×6 k-mesh for the density of states): 28 s on 16 vCPUs (AMD EPYC).", "r²SCAN+rVV10+SOC single point with density of states (60 atoms, 3×3×3 k-mesh, 6×6×6 k-mesh for the density of states): 8 s on one H100 GPU.", "Together these used 93 vCPU-minutes and 30 s of an H100."]}}